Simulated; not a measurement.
{"formula": "MnB2", "space_group": "Immm", "property": "Bader charges", "method": {"name": "r²SCAN, with Bader's analysis of the density", "program": "our DFT code", "known_error": "In our tests on over 100 crystals, our DFT code's and VASP's mean charges of an element differed by 0.01 e in the median, and by about 0.3 e at most, in perchlorates, where our DFT code's match a calculation with all the electrons."}, "notes": ["Sites are numbered by element in the order of the structure's list, and are given only where an element's atoms differ by 0.05 e or more.", "A Bader charge is not an oxidation state: in a salt it's usually smaller, and in an alloy it also counts how the atoms share the space.", "Our own script averages the atoms' charges, and gives any maximum of the density on a bond between two like atoms of a non-metal or metalloid to those atoms.", "Electrons between the atoms, as in an electride, count as an atom's unless the density has a maximum there.", "The remaining notes are on the crystal's structure and ground state.", "r²SCAN can give a metal moments that are too large, or that the real one lacks, and can choose the wrong order."], "caution": "The crystal's structure or ground state is in some doubt; see the notes after the results.", "values": {"mean_charges_e": {"Mn": 0.6, "B": -0.3}, "charges_of_unlike_sites_e": {"Mn1": 0.74, "Mn2": 0.53, "B1": -0.48, "B2": -0.21}, "mean_basin_volumes_Å3": {"Mn": 8.2, "B": 6.9}}, "structure": {"cell": {"a": 2.779, "b": 4.913, "c": 9.673}, "sites": [["Mn", "2a", 0, 0, 0], ["Mn", "4j", 0.5, 0, 0.3689], ["B", "4h", 0, 0.1812, 0.5], ["B", "8l", 0, 0.3186, 0.3212]], "relaxed_in": "r²SCAN", "starting_structure": "a calculated one from the Open Quantum Materials Database"}, "ground_state": {"method": "r²SCAN", "program": "our DFT code", "energy_above_hull_meV_per_atom": 148, "magnetic_order": "ferromagnetic"}, "notes_on_the_results": {"notes": ["The remaining notes are on the crystal's structure and ground state.", "Another structure of this formula, a measured one (COD 9015638) in space group P6/mmm, lies 144 meV per atom below the crystal."]}, "run_times": {"this_property": ["Our DFT code, r²SCAN single point with Bader charges (9 atoms, 1,800 k-points, spin-polarised): 34 s on 16 vCPUs (AMD EPYC)."]}}